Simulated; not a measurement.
{"formula": "MoFeNiPt", "space_group": "I-4m2", "property": "optical response and colour of a metal", "method": {"name": "r²SCAN", "program": "dft", "known_error": "In our tests on 21 metals, its reflectance near 633 nm missed the measured one by 4 percentage points in the median, but by 19 to 28 in copper, TiN and AuAl₂, and in an earlier test by 38 in VN."}, "notes": ["The spectrum is that of independent particles, without local fields or spin–orbit coupling. The free electrons' damping isn't calculated, but taken as 0.1 eV. The transitions between bands are smeared by 0.1 eV, and their lifetimes, which would smooth peaks and dips, are left out.", "A reflectance is a flat surface's at normal incidence, and the colour is that of its mirror reflection in daylight. They and ε are means over polarisations. The film is free-standing and has that mean ε, and the sunlight is AM1.5G. The sphere is far smaller than the wavelength, and a value for a range is a mean over photon energy. The dip is the lowest clear local minimum from 390 to 750 nm, and its place is only rough.", "These are the figures of the magnetic order that is given, and can change much with that order. The plasma energy and colour can be far off if the moments are false.", "The lowest plasmon is taken as the first energy at which ε₁ rises through zero with an ε₂ under 2, or under 5 if that zero is sharp.", "The remaining notes are on the crystal's structure and ground state.", "r²SCAN puts the magnetic metals Cr, Fe and Co too low in energy beside many of their compounds, so one that has been made can seem unstable, most of all where that element is among its competing phases.", "r²SCAN can give a metal moments that are too large, or that the real one lacks, and can choose the wrong order."], "values": {"unscreened_plasma_energy_of_free_electrons_eV": 3.9, "least_unscreened_plasma_energy_over_polarisations_eV": 3.39, "polarisation_of_plasmon_and_onset": "across c", "lowest_plasmon_eV": null, "interband_onset_eV": null, "reflectance_percent": {"450 nm": 62, "550 nm": 59, "633 nm": 61, "650 nm": 62}, "permittivity_at_633_nm": {"ε1": 0.54, "ε2": 33}, "dip_in_reflectance": {"wavelength_nm": 520, "reflectance_percent": 58}, "interband_ε2": {"0.5 eV": 88, "0.75 eV": 55, "1 eV": 45, "1.25 eV": 42, "1.5 eV": 39, "2 eV": 32, "3 eV": 29, "5 eV": 7.5}, "colour_CIELAB": {"L*": 81, "a*": 3, "b*": -2, "C*": 3}, "sunlight_absorbed_by_an_opaque_piece_percent": 37, "daylight_through_a_10_nm_film_percent": 14, "width_of_hyperbolic_range_eV": 0.0, "absorption_of_a_small_sphere_in_water_um2_per_um3": {"400 to 700 nm": 8.2, "700 to 1350 nm": 3.2}, "mean_interband_ε2_from_800_to_2500_nm": 50}, "structure": {"cell": {"a": 3.675, "c": 7.841}, "sites": [["Mo", "2a", 0, 0, 0], ["Fe", "2b", 0, 0, 0.5], ["Ni", "2c", 0, 0.5, 0.25], ["Pt", "2d", 0, 0.5, 0.75]], "relaxed_in": "r²SCAN", "starting_structure": "a calculated one from the Alexandria database"}, "ground_state": {"method": "r²SCAN", "program": "dft", "energy_above_hull_meV_per_atom": 110, "magnetic_order": "ferromagnetic"}, "notes_on_the_results": {"notes": ["The free electrons' plasma energy is 3.90 eV (4.1 across c and 3.4 along c). The plasmon is given for light polarised across c, where the crystal conducts best. That polarisation's ε₁ first rises through zero at 0.92 eV, but with an ε₂ of 56 that is too damped to count as a plasmon. That polarisation has no plasmon up to 24 eV.", "For light polarised across c, the ε₂ of the transitions between bands is already over 1 at 0.3 eV, the lowest energy that is looked at, so no onset is given.", "At 633 nm, by axis, ε is −3.8 + 36i across c and 9.2 + 28i along c. Depending on the polarisation, it reflects 64% across c and 55% along c, a contrast of 9 points.", "The absorption of a small sphere of it in water has no strong, clear peak between 0.5 and 5 eV, but rises to 64 μm² per μm³ by 5 eV. The sphere's plasmon needs ε₁ near −3.5 and a small ε₂.", "From 1.74 eV to 2.93 eV, ε₁ is negative for one polarisation and positive for another, and that is the widest of several such stretches. But to count as hyperbolic it has to be larger in size than ε₂ in both, and no such range is 0.05 eV wide. Within that stretch it comes nearest at 2.78 eV, where ε is −4.7 + 28i across c and 6.7 + 39i along c."]}, "run_times": {"this_property": ["r²SCAN single point with independent-particle optics (4 atoms, 4,800 k-points, 73 bands, k·p interpolation between the k-points, spin-polarised): 4.4 min on 4 vCPUs (AMD EPYC)."]}}